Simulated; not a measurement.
{"formula": "Mg3Ga9Al2", "space_group": "Immm", "property": "electric field gradients and quadrupole couplings", "method": {"name": "r²SCAN", "program": "dft", "known_error": "In our tests on 74 crystals, 83 quadrupole couplings of various elements lay typically 10% from the measured ones, and within 25% four times in five, though small ones can be far off."}, "notes": ["The gradients are for atoms at rest. Vzz is the tensor's principal value of largest size. A coupling is the size of eQVzz/h, for the isotope's tabulated quadrupole moment Q (Stone, IAEA, INDC(NDS)-0833, 2021). A site's number counts its element's sites in the structure's order."], "structure": {"cell": {"a": 4.002, "b": 10.645, "c": 11.953}, "sites": [["Mg", "2a", 0, 0, 0], ["Mg", "4i", 0, 0, 0.3019], ["Ga", "2d", 0.5, 0, 0.5], ["Ga", "8l", 0, 0.2903, 0.1502], ["Ga", "8l", 0, 0.3792, 0.3524], ["Al", "4h", 0, 0.1875, 0.5]], "relaxed_in": "r²SCAN", "starting_structure": "a calculated one from the Alexandria database"}, "values": {"sites": {"Mg1": {"Vzz_1e21_V_per_m2": 1.04, "asymmetry": 0.11, "isotope": "25Mg", "quadrupole_coupling_size_MHz": 4.99, "highest_NQR_line_MHz": 1.49}, "Mg2": {"Vzz_1e21_V_per_m2": -0.24, "asymmetry": 0.26, "isotope": "25Mg", "quadrupole_coupling_size_MHz": 1.15, "highest_NQR_line_MHz": 0.339}, "Ga1": {"Vzz_1e21_V_per_m2": -2.1, "asymmetry": 0.75, "isotope": "69Ga", "quadrupole_coupling_size_MHz": 8.66, "highest_NQR_line_MHz": 4.72}, "Ga2": {"Vzz_1e21_V_per_m2": 3.48, "asymmetry": 0.21, "isotope": "69Ga", "quadrupole_coupling_size_MHz": 14.4, "highest_NQR_line_MHz": 7.24}, "Ga3": {"Vzz_1e21_V_per_m2": 0.86, "asymmetry": 0.62, "isotope": "69Ga", "quadrupole_coupling_size_MHz": 3.56, "highest_NQR_line_MHz": 1.89}, "Al": {"Vzz_1e21_V_per_m2": 0.8, "asymmetry": 0.36, "Vzz_axis": "along b", "isotope": "27Al", "quadrupole_coupling_size_MHz": 2.82, "highest_NQR_line_MHz": 0.827}}}, "ground_state": {"method": "r²SCAN", "program": "dft", "energy_above_hull_meV_per_atom": 76, "magnetic_order": "none"}, "notes_on_the_results": {"notes": ["By Löwdin's projections, Al's p orbital along the axis of Vzz holds 0.71 electrons, and the two across it 0.70 each on average. These counts move charge from anions to cations, so they compare only between sites with like neighbours, and to about 0.03 electron. In our tests an imbalance of under 0.2 electron followed the gradient poorly.", "At Mg1, Mg2, Ga1, Ga2 and Ga3, a coarser mesh of k-points may change the gradient by up to a quarter, or by 0.04 × 10²¹ V/m² where it is small."]}, "run_times": {"this_property": ["r²SCAN single point with electric field gradients, 2 runs (14 atoms): 9 s (324 k-points) and 17 s (768 k-points) on 16 vCPUs (AMD EPYC).", "r²SCAN single point (14 atoms, 375 k-points): 16 s on 16 vCPUs (AMD EPYC).", "Together these used 11 vCPU-minutes."]}}